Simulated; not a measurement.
{"formula": "Y2HgO4", "space_group": "C2/m", "property": "band gap", "method": {"name": "HSE06, without phonons or spin–orbit coupling, but for the values that name the coupling", "program": "dft", "known_error": "In our tests on 150 semiconductors to which it gave 1 to 4 eV, HSE06 missed the measured gap by 0.3 eV on average, and was up to about 1 eV too narrow in ionic ones."}, "notes": ["HSE06's band edges were sought on its k-mesh, at points where the ground state's bands lie at or near their edges, and where its own levels pointed to a narrower gap. So a place that symmetry doesn't fix is usually taken from those bands, and is only rough.", "The change that spin–orbit coupling makes to the gap is from HSE06 made self-consistent with it.", "Coordinates of k are in the reciprocal axes of the conventional cell."], "values": {"band_gap_eV": 3.72, "gap_type": "indirect", "valence_top_at": "near k = (1, 0.33, 0)", "conduction_bottom_at": "Γ", "least_direct_gap_eV": 3.82, "least_direct_gap_at": "Γ", "band_gap_with_spin_orbit_eV": 3.73, "least_direct_gap_with_spin_orbit_eV": 3.85}, "structure": {"cell": {"a": 13.562, "b": 3.61, "c": 10.048, "beta": 122.42}, "sites": [["Y", "4i", 0.1192, 0, 0.4613], ["Y", "4i", 0.3401, 0, 0.1997], ["Hg", "4i", 0.3868, 0, 0.8391], ["O", "4i", 0.0823, 0, 0.6531], ["O", "4i", 0.267, 0, 0.3871], ["O", "4i", 0.2979, 0, 0.9454], ["O", "4i", 0.4646, 0, 0.7186]], "relaxed_in": "r²SCAN", "starting_structure": "a calculated one from the Materials Project"}, "ground_state": {"method": "r²SCAN", "program": "dft", "energy_above_hull_meV_per_atom": 0, "band_gap_eV": 2.76, "band_gap_with_spin_orbit_eV": 2.77, "magnetic_order": "none"}, "run_times": {"this_property": ["HSE06 single point with band energies (14 atoms, 54 k-points, bands at 6 k-points): 26 s on 16 vCPUs (AMD EPYC).", "HSE06 single point (14 atoms, 24 k-points): 10 s on 16 vCPUs (Intel Xeon).", "HSE06+SOC single point (14 atoms, 24 k-points): 67 s on 16 vCPUs (AMD EPYC).", "Together these used 27 vCPU-minutes."]}}